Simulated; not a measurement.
{"formula": "CsNdNb2O7", "space_group": "Pmc2_1", "property": "electronic permittivity and Born charges", "method": {"name": "HSE06 perturbation theory, with the ions held, on the structure from r²SCAN", "program": "our DFT code", "known_error": "In our tests of HSE06 on 19 crystals without moments, the electronic permittivity was typically 2% from the measured one, and at worst 35% too low, but no tested crystal had 4f in the core."}, "notes": ["The indices and the reflectance, at normal incidence, hold well below the gap and above the vibrations, and the polarisability is by Clausius and Mossotti's relation. A single permittivity is a mean over directions, and the single index and the reflectance follow from the mean electronic permittivity. The principal indices are listed lowest first, and the birefringence is their spread.", "Tensors have x along a and y in the plane of a and b, and a Born tensor is that of the atom at its site's listed position, with a row for each direction of the field. An element's sites are numbered in the structure's order.", "The structure's stability wasn't tested in HSE06.", "The remaining notes are on the crystal's structure and ground state.", "Nd is calculated as trivalent, with its 4f electrons held in the core, so their moment and levels are left out. Its PAW file is pslibrary's, regenerated with an added f projector that was set by agreement with VASP.", "The gap in r²SCAN is usually too narrow, but the 4f levels that are left out, above all Pr's and Tb's, can really lie inside a wide gap, and make the real one narrower still."], "caution": "Some of these results are doubtful; see the notes after them.", "structure": {"cell": {"a": 11.315, "b": 5.441, "c": 5.48}, "sites": [["Cs", "2a", 0, 0.2378, 0], ["Nd", "2b", 0.5, 0.2502, 0.0234], ["Nb", "4c", 0.2985, 0.249, 0.4875], ["O", "2b", 0.5, 0.1774, 0.4601], ["O", "4c", 0.1445, 0.2993, 0.4954], ["O", "4c", 0.3098, 0.0531, 0.1742], ["O", "4c", 0.3556, 0.4674, 0.7571]], "relaxed_in": "r²SCAN", "starting_structure": "a measured one from the Crystallography Open Database"}, "values": {"electronic_permittivity": 3.96, "refractive_index": 1.99, "principal_refractive_indices": [1.923, 2.01, 2.032], "birefringence": 0.109, "reflectance_below_the_gap": 0.109, "electronic_polarisability_Å3_per_formula_unit": 20.0, "electronic_permittivity_tensor": [[3.7, 0, 0], [0, 4.13, 0], [0, 0, 4.04]], "born_charges_e": [{"site": "Cs", "mean": 1.53, "tensor": [[1.88, 0, 0], [0, 1.39, -0.02], [0, -0.01, 1.31]]}, {"site": "Nd", "mean": 3.79, "tensor": [[3.16, 0, 0], [0, 4.22, -0.24], [0, -0.21, 3.98]]}, {"site": "Nb", "mean": 6.11, "tensor": [[5.01, -0.27, 0.17], [0.16, 6.78, 0.59], [0.02, -0.41, 6.56]]}, {"site": "O1", "mean": -2.62, "tensor": [[-2.78, 0, 0], [0, -2.59, 0.14], [0, 0.33, -2.48]]}, {"site": "O2", "mean": -1.95, "tensor": [[-3.43, 0.36, 0.02], [0.48, -1.27, -0.07], [0, 0.02, -1.16]]}, {"site": "O3", "mean": -2.76, "tensor": [[-1.23, -0.26, 0.02], [-0.26, -3.55, -1.79], [0.16, -2.0, -3.49]]}, {"site": "O4", "mean": -2.75, "tensor": [[-1.48, -0.08, -0.29], [-0.13, -3.46, -1.39], [-0.29, -1.28, -3.3]]}]}, "ground_state": {"method": "r²SCAN", "program": "our DFT code", "energy_above_hull_meV_per_atom": 13, "magnetic_order_without_4f_moments": "none"}, "notes_on_the_results": {"notes": ["The field's k-mesh was a little too coarse. So HSE06's response is corrected by two thirds of the change that r²SCAN shows from that mesh to a converged one, since HSE06's electronic permittivity changed by about that share in our tests. Uncorrected, the mean electronic permittivity is 3.91."]}, "run_times": {"this_property": ["Our DFT code, HSE06 single point (22 atoms, 8 k-points): 70 s on 16 vCPUs (Intel Xeon).", "Our DFT code, HSE06 DFPT permittivity and Born charges with their ground state (22 atoms, 8 k-points): 10 min on 16 vCPUs (Intel Xeon).", "Our DFT code, r²SCAN DFPT permittivity and Born charges with their ground state, 2 runs (22 atoms): 4.2 min (8 k-points) and 9.9 min (36 k-points, 144-point k-mesh for the field's response in a reduced basis) on 4 vCPUs (Intel Xeon).", "Together these used 4.0 vCPU-hours."]}}